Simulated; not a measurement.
{"formula": "Ni3Te2", "space_group": "Ibam", "property": "relaxed structure and formation energy", "method": {"name": "r²SCAN", "program": "our DFT code", "known_error": "On compounds other than oxides and halides in our tests, it missed measured formation enthalpies by 0.06 eV per atom and volumes by 1.6% on average. Its competing phases and elements may have used any of our builds. Put on one zero, their energies agreed within 0.13 meV per atom in nine of ten, but about one magnetic run in fifty ended in another state."}, "notes": ["A learned potential took the relaxation's first steps, and DFT finished it. No distortion of lower symmetry was looked for, except any that an order of spins or orbitals brings, so the crystal may be unstable against one.", "The values with spin–orbit coupling rest on a further run, with no atom moved. All the others leave it out. In our tests on six compounds, our DFT code and VASP differed by 0.01 eV per atom on average in the coupling's effect on the formation energy.", "The hull is built from a list of measured and predicted phases of these elements, in the same method. Most of those were relaxed by a learned potential and then loosely by DFT, which in a few left the potential's cell as it was.", "In our tests the cohesive energies of 22 transition metals missed by 0.4 eV per atom on average, and a compound carries its elements' errors in proportion.", "The states at the Fermi level are averaged over about 0.1 eV.", "A label such as Ni1 counts that element's sites, in the structure's order.", "The formation energy is relative to ferromagnetic fcc Ni and trigonal Te."], "caution": "Some of these results are doubtful; see the notes after them.", "values": {"formation_energy_eV_per_atom": -0.095, "energy_above_hull_meV_per_atom": 67, "cohesive_energy_eV_per_atom": 3.79, "band_gap_eV": 0.0, "states_at_fermi_level_per_eV_per_atom": 0.67, "unenhanced_sommerfeld_coefficient_mJ_per_K2_per_mol_of_atoms": 1.58, "density_g_per_cm3": 8.69, "volume_Å3_per_atom": 16.48, "magnetic_order": "none", "formation_energy_with_spin_orbit_eV_per_atom": -0.085, "band_gap_with_spin_orbit_eV": 0.0, "states_at_fermi_level_with_spin_orbit_per_eV_per_atom": 0.68, "dimensions_of_bonding": 3, "is_polar": false, "nearest_neighbours_Å": {"Ni–Te": 2.5}, "neighbours": {"Ni1": "4 Te at 2.52 Å and 6 Ni (2 at 2.63 and 4 at 2.64 Å) [NiTe₄ tetrahedron, angles 104 to 117°]", "Ni2": "5 Te at 2.50 to 2.69 Å and 3 Ni (2 at 2.64 and 1 at 3.07 Å)", "Te": "7 Ni at 2.50 to 2.69 Å"}, "lowest_mixture_of_other_formulas": [{"formula": "Ni3Te4", "space_group": "Fd-3m", "share_of_atoms": 0.7, "formation_energy_eV_per_atom": -0.221, "structure_is_by_analogy": true}, {"formula": "Ni", "share_of_atoms": 0.3}], "energy_above_that_mixture_meV_per_atom": 59}, "measured": ["Measured on Ni3Te2 (P21/m): volume 17.41 Å³/atom (diffraction)."], "structure": {"cell": {"a": 6.017, "b": 10.409, "c": 5.261}, "sites": [["Ni", "4a", 0, 0, 0.25], ["Ni", "8j", 0.1704, 0.3902, 0], ["Te", "8j", 0.2416, 0.642, 0]], "relaxed_in": "r²SCAN", "before_relaxation": {"source": "a calculated one from the Alexandria database", "space_group": "Ibam", "cell": {"a": 6.086, "b": 10.496, "c": 5.232}, "sites": [["Ni", "4a", 0, 0, 0.25], ["Ni", "8j", 0.1579, 0.3953, 0], ["Te", "8j", 0.2484, 0.6461, 0]]}}, "notes_on_the_results": {"notes": ["Through its 4 Te, Ni1 shares edges with 6 Ni, and corners with 12 Ni (Ni–Te–Ni 117 to 123°). Through its 5 Te, Ni2 shares edges with 9 Ni, and corners with 12 Ni (Ni–Te–Ni 109 to 178°).", "The crystal lies 67 meV per atom above another structure of this formula, one built by analogy with a form of Ni₃Se₂, in space group R32. That structure has a formation energy of −0.162 eV per atom and 17.6 Å³ per atom, and is listed with 5 atoms in its primitive cell. On its own mesh of k-points, that structure's gap is zero in r²SCAN.", "Another structure of this formula, a measured one (COD 1533591) in space group P2_1/m, lies 53 meV per atom below the crystal.", "No lower state came from starting with parallel or opposed spins. The first, coarse run had moments, which died in the relaxation."]}, "run_times": {"relaxation_and_ground_state": ["The learned potential PET-OMat, first guess at the structure, which DFT may not use (10 atoms): 8 s on 4 vCPUs (AMD EPYC).", "Our DFT code, r²SCAN single point, 8 runs (10 atoms): from 15 s (256 k-points, light settings) to 42 s (600 k-points) on 4 vCPUs (Intel Xeon), summing to 3.5 min.", "Our DFT code, r²SCAN single point, 5 runs (spin-polarised, light settings): from 11 s (10 atoms, 240 k-points) to 46 s (20 atoms, 128 k-points) on 16 vCPUs (Intel Xeon), summing to 2.0 min.", "Our DFT code, r²SCAN relaxation, 3 runs (10 atoms): from 18 s to 29 s (both of those: 240 k-points, spin-polarised, 6 steps) on 16 vCPUs (Intel Xeon), summing to 69 s.", "Our DFT code, r²SCAN single point with band energies (10 atoms, 256 k-points, bands at 258 k-points): 19 s on 16 vCPUs (Intel Xeon).", "Our DFT code, r²SCAN single point with density of states (10 atoms, 135 k-points, 1,080-point k-mesh for the density of states): 19 s on 16 vCPUs (Intel Xeon).", "Our DFT code, r²SCAN+SOC single point with density of states (10 atoms, 135 k-points, 1,080-point k-mesh for the density of states): 32 s on 16 vCPUs (Intel Xeon).", "Together these used 84 vCPU-minutes."]}}